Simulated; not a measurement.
{"formula": "RbGaCr2O8", "space_group": "C2/m", "property": "point defect", "of": {"defect": "interstitial O"}, "method": {"name": "HSE06 supercell at one k-point, with the atoms held where r²SCAN left them after a search in PBEsol, and corrected for its size", "program": "VASP 6.6.1, with our DFT code for the band gap and the permittivities, and pydefect 0.10.1 for the correction"}, "notes": ["Charges from +4 to −2 were calculated, in a supercell of 48 atoms whose images lie 9.7 Å apart. There, at one mean-value k-point, away from Γ, VASP relaxed 26 defect structures with PBEsol, and then, with r²SCAN, the best at each charge that the defect held. A relaxation stops, often at its first step in the second functional, once it is predicted to gain under 4 meV more in the first or 8 meV in the second, and that gain is counted. One that runs out of steps may have up to 50 meV left. The size correction (after Kumagai and Oba) uses a static permittivity of 5.4 to 9.1 by axis.", "VASP then ran HSE06 on six of the defect's structures and on the perfect cell, with the atoms held. Those are the states that were stable in r²SCAN or might become so, and the hybrid hasn't tested any other charge. The valence-band top is the perfect cell's highest level, moved by r²SCAN's step from its k-point to the true top, and the gap of 3.8 eV is HSE06's by our DFT code.", "Each charge's spin was chosen at a k-point that splits degenerate levels, and in PBEsol unless another came close there, so a higher one may be the true one. Only its likeliest places were calculated, so a lower one may have been missed. Only the nearest neighbours are listed, so longer bonds may be left out.", "The remaining notes are on the crystal's structure and ground state.", "In a chromate or an alkali metal's vanadate, the gap in r²SCAN can be too wide, as four were by 15 to 23% in our tests."], "caution": "Some of these results are doubtful; see the notes after them.", "structure": {"cell": {"a": 8.59, "b": 5.442, "c": 8.035, "beta": 95.94}, "sites": [["Rb", "2a", 0, 0, 0], ["Ga", "2c", 0, 0, 0.5], ["Cr", "4i", 0.3771, 0, 0.695], ["O", "4i", 0.2278, 0, 0.5518], ["O", "4i", 0.3231, 0, 0.8794], ["O", "8j", 0.0159, 0.2491, 0.327]], "relaxed_in": "r²SCAN", "starting_structure": "a calculated one from the Materials Cloud three-dimensional crystals database, as copied in the data set Massive Atomic Diversity"}, "values": {"host_band_gap_eV": 3.76, "stable_charges": [1, 0, -1], "further_charges_may_be_stable": true, "transition_levels": [{"charges": "+1/0", "above_valence_band_eV": 1.91, "below_conduction_band_eV": 1.85}, {"charges": "0/-1", "above_valence_band_eV": 3.5, "below_conduction_band_eV": 0.26}]}, "ground_state": {"method": "r²SCAN", "program": "our DFT code", "energy_above_hull_meV_per_atom": 0, "magnetic_order": "none"}, "notes_on_the_results": {"notes": ["The study in r²SCAN has these doubts. At a charge of −2, but for the move of the conduction-band bottom to HSE06's, electrons are bound hardly more deeply than in the perfect crystal, if at all, and may lie on the host. So that charge isn't counted. Whether a charge more negative than −1 is stable isn't known, since that turns on an energy that this method can't give. The hybrid ran only on its structures, so a level beside a charge of −2 isn't settled here either.", "As the Fermi level rises through the gap, the defect's charge goes from +1 to 0, then −1. (+1/0) lies 1.91 eV above the valence-band top and 1.85 eV below the conduction-band bottom. (0/−1) lies 3.50 eV above the valence-band top and 0.26 eV below the conduction-band bottom.", "Counting from the valence-band top, the study from r²SCAN's energies, in the same gap, has (+1/0) at 1.71 eV; (0/−1) at 3.38 eV; (−1/−2) at 3.42 eV. Not all of that study's levels are settled.", "At a charge of −1, with one unpaired electron and 84% of the atoms' spin on one O, it has 1 Cr at 1.61 Å, and one Cr atom has moved 0.7 Å towards it. At a charge of 0, it has 1 O at 1.42 Å and 1 Cr at 1.71 Å, and one O atom has moved 1.2 Å away from it. At a charge of +1, with one unpaired electron and 82% of the atoms' spin on two O, it has 1 O at 1.30 Å.", "At a charge of −1, HSE06 leaves a force of 1.8 eV/Å, net of any in the perfect cell, on an atom, so that state might gain up to some tenths of an eV by relaxing.", "In the study in r²SCAN, the last electron at a charge of −1 is bound hardly more deeply, if at all, than one that traps itself in the perfect crystal, which gains 0.55 eV with its self-interaction avoided. So it may belong or pass to the host, and that charge may not be stable. In such a compound of Cr, HSE06's gap may be too wide as well as too narrow, and the levels' depths err with it."], "on_the_method": {"known_error": "This sort of defect wasn't checked systematically, but donors' levels deeper than 0.1 eV were 0.3 eV from measured ones on average, and anion vacancies' 0.5 eV."}}, "run_times": {"this_property": ["Our DFT code, r²SCAN single point (12 atoms, 48 k-points): 9 s on 4 vCPUs (Intel Xeon).", "Our DFT code, HSE06 single point with band energies (12 atoms, 63 k-points, bands at 5 k-points): 86 s on 16 vCPUs (AMD EPYC).", "Our DFT code, r²SCAN single point with band energies (12 atoms, 108 k-points, bands at 4 k-points): 12 s on 4 vCPUs (Intel Xeon).", "Our DFT code, r²SCAN DFPT Γ-point phonons, permittivity and Born charges with their ground state (12 atoms, 96 k-points, further k-points of its own for the field's response): 29 s on 16 vCPUs (AMD EPYC).", "pydefect, finite-size charge corrections, 41 runs: 1 to 4 s each on 4 vCPUs (AMD EPYC), summing to 95 s.", "Its runs, timed or not, include those on the perfect crystal, and the semilocal search for the defect's structures."]}}